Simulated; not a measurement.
{"formula": "Li4P3", "space_group": "Pnma", "property": "band gap", "method": {"name": "HSE06, without phonons or spin–orbit coupling", "program": "dft", "known_error": "In our tests HSE06 closed several narrow gaps, of up to 0.3 eV, and an optical one of 0.75 eV. A zero can also be false where the real crystal has a lower symmetry."}, "values": {"band_gap_eV": 0.0}, "structure": {"cell": {"a": 11.182, "b": 3.871, "c": 10.155}, "sites": [["Li", "4c", 0.0212, 0.25, 0.1244], ["Li", "4c", 0.0894, 0.25, 0.4322], ["Li", "4c", 0.1726, 0.25, 0.8816], ["Li", "4c", 0.3003, 0.25, 0.1472], ["P", "4c", 0.0322, 0.25, 0.6881], ["P", "4c", 0.3261, 0.25, 0.5314], ["P", "4c", 0.351, 0.25, 0.7428]], "relaxed_in": "r²SCAN", "starting_structure": "a calculated one from the Open Quantum Materials Database"}, "ground_state": {"method": "r²SCAN", "program": "dft", "energy_above_hull_meV_per_atom": 7, "band_gap_eV": 0.0, "magnetic_order": "none"}, "run_times": {"this_property": ["HSE06 single point with band energies (28 atoms, 63 k-points, bands at 8 k-points): 13 s on 32 vCPUs (AMD EPYC)."]}}